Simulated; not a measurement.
{"formula": "BaCrO4", "space_group": "Pnma", "property": "the band gap in LAK, TASK, mTASK or HLE17, semilocal stand-ins for a hybrid", "method": {"name": "a meta-GGA made for gaps, starting from the crystal as relaxed in r²SCAN", "program": "VASP 6.6.1", "settings": {"functional": "TASK"}, "run_in": "TASK", "in_general": "Each meta-GGA is self-consistent on the ground state's structure and magnetic order, without spin–orbit coupling. Against measured gaps, our mean signed errors for s–p semiconductors and for insulators over 4.5 eV were: TASK +0.1 and −0.5 eV, mTASK +0.4 and +0.5, LAK −0.2 and −2.4, HLE17 −0.3 and −1.7, and r²SCAN −0.6 and −2.5. All were low for oxides with empty d shells, and TASK averaged −0.7 in oxides and fluorides. VASP gives the levels, and our own scripts find the band edges. Any check in GPAW calls Libxc through a wrapper of our own for LAK and HLE17, and makes some of its PAW files afresh."}, "values": {"band_gap_in_TASK_in_eV": 3.51, "excess_of_the_least_direct_gap_over_the_band_gap_in_TASK_in_eV": 0.02}, "structure": {"cell": {"a": 9.102, "b": 5.534, "c": 7.337}, "sites": [["Ba", "4c", 0.1836, 0.25, 0.1556], ["Cr", "4c", 0.058, 0.25, 0.6939], ["O", "4c", 0.1822, 0.25, 0.5334], ["O", "4c", 0.3907, 0.25, 0.8856], ["O", "8d", 0.0816, 0.0091, 0.8222]], "relaxed_in": "r²SCAN", "starting_structure": "a calculated one from the Materials Project"}, "notes_on_the_results": {"notes": ["Band gap in TASK, by VASP, on the structure that r²SCAN gave: 3.51 eV, indirect, from the zone-boundary point k = (0.5, 0, 0.5) to a point near k = (0, 0, 0.17). The least direct gap is 3.53 eV, at a point near k = (0, 0, 0.3). Here k is in the reciprocal axes of the conventional cell.", "Band gap in r²SCAN itself, by our DFT code in the ground state: 3.24 eV, indirect, from the zone-boundary point k = (0.5, 0, 0.5) to Γ."]}, "run_times": {"this_calculation": ["VASP, TASK ground state and band-edge search (24 atoms, 24 k-points): 13 min on 16 vCPUs (Intel Xeon)."]}}